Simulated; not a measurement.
{"formula": "HgCdGeSe4", "space_group": "I-4", "property": "band gap", "method": {"name": "HSE06, without phonons or spin–orbit coupling, but for the values that name the coupling", "program": "dft", "known_error": "In our tests on 150 semiconductors to which it gave 1 to 4 eV, HSE06 missed the measured gap by 0.3 eV on average, and was up to about 1 eV too narrow in ionic ones."}, "notes": ["The change that spin–orbit coupling makes to the gap is from HSE06 made self-consistent with it.", "In our tests on 16 gaps under 4 eV, HSE06 with the coupling was 0.2 eV narrower than measured on average, and it can be 1 eV narrower in an ionic crystal."], "structure": {"cell": {"a": 5.714, "c": 11.306}, "sites": [["Hg", "2a", 0, 0, 0], ["Cd", "2c", 0, 0.5, 0.25], ["Ge", "2d", 0, 0.5, 0.75], ["Se", "8g", 0.1926, 0.2386, 0.6189]], "relaxed_in": "r²SCAN+rVV10", "starting_structure": "a calculated one from the Open Quantum Materials Database"}, "values": {"band_gap_eV": 1.6, "gap_type": "direct", "valence_top_at": "Γ", "conduction_bottom_at": "Γ", "least_direct_gap_eV": 1.6, "band_gap_with_spin_orbit_eV": 1.46, "least_direct_gap_with_spin_orbit_eV": 1.46}, "ground_state": {"method": "r²SCAN+rVV10", "program": "dft", "energy_above_hull_meV_per_atom": 0, "band_gap_eV": 1.12, "band_gap_with_spin_orbit_eV": 1.01, "magnetic_order": "none"}, "run_times": {"this_property": ["HSE06 single point with band energies (7 atoms, 75 k-points, bands at 2 k-points): 19 s on 16 vCPUs (Intel Xeon).", "HSE06 single point (7 atoms, 16 k-points): 11 s on 16 vCPUs (Intel Xeon).", "HSE06+SOC single point (7 atoms, 16 k-points): 29 s on 16 vCPUs (Intel Xeon).", "Together these used 16 vCPU-minutes."]}}